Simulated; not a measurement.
{"title": "Selective deposition: H₂ [hydrogen] on what MoF₆ [molybdenum hexafluoride] leaves on amorphous TiO₂ with 4.1 OH per nm²", "notation": "A star marks what is bound to the surface. Where an atom is called the face's, it may be the fragment's.", "series": [{"series": "Selective deposition: H₂ [hydrogen] on what MoF₆ [molybdenum hexafluoride] leaves on each surface", "what_changes": "the surface"}, {"series": "Selective deposition: H₂ [hydrogen] on what each precursor leaves on amorphous TiO₂ with 4.1 OH per nm²", "what_changes": "the precursor"}, {"series": "Selective deposition: each co-reactant on what MoF₆ [molybdenum hexafluoride] leaves on amorphous TiO₂ with 4.1 OH per nm²", "what_changes": "the co-reactant"}], "method": {"slab": "The slab is a free film of fixed area, which a learned potential quenched from the melt and r²SCAN+rVV10 relaxed. Its lower part is held, and its back is bare. r²SCAN+rVV10 chose the places of three split water molecules on top, and found none of the potential's annealed forms lower. It carries the product of the fastest first reaction that was found, O–H* + MoF₆ → O–MoF₅* + HF, with that O pulled off the face in the product's settled form. For this record DFT relaxed all but the 47 held atoms of the slab's 122 (MoTi₃₆H₅O₇₅F₅), in a periodic cell of 13.00 by 13.00 Å at 120° (1.46 nm²) that is 30 Å high.", "dft": "Plane-wave PAW DFT, with a cutoff of 570 eV (around which the plane waves fade out), the Γ point alone, Gaussian smearing of 0.01 eV and a dipole correction. Each gas is one molecule in a box, at the same cutoff. Structures were converged on r²SCAN+rVV10's own forces, to 0.03 eV/Å unless a doubt says otherwise, by our optimiser, in which a learned potential only chooses the next point. Each energy is then a single point with a search for lower electronic states, magnetic ones included. The values in HSE06-D3(BJ), optB88-vdW, rev-vdW-DF2 and ωB97M-V are such single points on r²SCAN+rVV10's structures, and not those methods' own minima or saddles. ωB97M-V was run only where r²SCAN+rVV10 gives the slab a gap of over 1.2 eV in all the states concerned.", "search_for_poses": "The bound state is the lowest unreacted one that the searches for reactions met, so only places near the reacting sites were tried.", "search_for_reactions": "The sorts of reaction were chosen by rule, from the molecule's groups and the face's sites. Each was searched with the potential PET-MAD (PET-MAD-S 1.6, learned from r²SCAN without spin), with D3(BJ) added, from many docked starts at a few sites of each kind, by climbing from half-made bonds and by driving them. A second search with a learned potential proposed further paths. DFT followed the likeliest paths of the likeliest sorts, going by their tops and by how firmly their products are held. A product is its own path's, and a lower one may lie at another site. A saddle has a negative curvature in DFT, and was followed down on both sides. No barrier was searched for between the gas, the bound state and a path's own start. A lower path, or another reaction altogether, may exist.", "warnings": "The optimiser's points go through the program's interface for dynamics, which can warn of a trajectory's energy whenever the search jumps to an unrelated structure. A real change of electronic state at a given structure shows against its single point, and is then listed as a doubt.", "states": "All of these are r²SCAN+rVV10's, unless a key names another method. An atom's number is its place in the cell, and a bonded neighbour is any atom within about 1.3 times the sum of the covalent radii, which at a saddle can be a mere contact. Energies count from the surface before the step, with any arriving gas far away. An imaginary wavenumber is from DFT's curvature along a direction that the optimiser's model gave, so its size is a lower limit. A slab's gap and edges are those of the whole thin slab at its k-points, surface states and underside included, so they aren't the material's own. Where a molecule has no bound empty level, its LUMO is a state of its box. The dipole is the whole cell's, and is positive where its positive end is on top. Lists of vibrations hold the other atoms still, and so can give a smaller imaginary one. Positions are those of the molecule and the atoms that hold it, with the vacuum along +z."}, "known_errors": ["This method's transition states missed our check against measurements: r²SCAN+rVV10 put 18 of 19, mostly of small molecules on silicon and metals, lower against the gas than experiments do, and was off by 0.38 eV on average (76% of their mean size, or 3.7 decades in a rate at 250 °C), and rev-vdW-DF2 by 0.30 eV (59%). A second check judged r²SCAN+rVV10's mean errors by pass marks that we fixed beforehand. Its measurements are mostly of small molecules, and its desorptions mostly of weakly bound ones, near 200 K. The 55 free-energy barriers to desorption from metals were 22% off, mostly too high, which passes, but is no better than guessing one value for all (rev-vdW-DF2 was 30% off, mostly too low, and misses). Without Au and Ag r²SCAN+rVV10's error is 32%, which would miss. The 31 on bare oxides and graphite were 18% off, which passes (rev-vdW-DF2 was 29% off, and misses). The 20 prefactors of desorption were 1.5 decades off, mostly too high, which only just passes, but is no better than guessing one value for all. The 16 free-energy barriers to a first reaction on metals were 26% off, mostly too low, which misses (rev-vdW-DF2 was 26% off, mostly too low, and misses). The 14 free-energy barriers to a layer's decomposition on metals were 51% off, mostly too high, which misses, and is no better than guessing one value for all (rev-vdW-DF2 was 50% off, and misses). The worst was four times too high, in a perfect layer that left its fragments no free site, and 3 more layers gave no value. The 10 chances that a precursor reacts at a collision were 4.2 decades off, too high in 8, which misses, and is no better than guessing one value for all (rev-vdW-DF2 was 4.0 decades off, too high in 8, and misses). About half of those references are our estimates from the dose that saturates a face, whereas the calculation is for its best site. The 12 chances that H₂ or CH₄ reacts at a collision with a metal were 1.6 decades off, too high in 12, which passes (rev-vdW-DF2 was 1.0 decades off, too high in 10, and passes). The 43 full layers' densities were 27% off, which misses. On metals the outcome was right for 42 of 43 molecules that react on heating, and 18 of 27 that leave whole, which misses. Another 5 of its slowest cases hadn't ended. No rate was checked for a precursor of Mo, Ru or Hf, on a native oxide, or for any precursor on a layer.", "In r²SCAN+rVV10, 39 bound states moved by 0.02 eV on average (1% of the binding), and by 0.2 eV at most. The tops of 34 fastest reactions moved by 0.11 eV (11% of the barrier): four were lower by 0.1 to 0.5 eV, and three were higher, the worst by 0.8 and 1.2 eV. Once a slower reaction's top fell by 0.5 eV, which made it the fastest. Both searches share their potentials and their rules for sites, so they can miss the same path.", "Outside the rates, energies are electronic ones, extrapolated to no smearing, with no zero-point, thermal or entropy terms and no spin–orbit coupling. They hold for this slab and coverage, and the slab's size wasn't varied for this case.", "The face is one ideal slab, without steps, defects or impurities other than any that its description names, and it carries one such molecule in each cell.", "These are calculated steps on ideal slabs, and no forecast of whether or where a film grows, even where the methods agree. A rule that we built on such steps called 22 of 50 published cases of selective deposition rightly (44%), where always saying “no selectivity” gets 25."], "doubts": ["The fragment is taken as given. By r²SCAN+rVV10 at 250 °C and 10 Pa it forms at 10^3.1 s⁻¹ for each site. That first reaction has doubts of its own."], "binding": {"reference": "The binding counts from another form of the surface, 0.07 eV below the prepared one in r²SCAN+rVV10, which was met in this search, so that the surface's own rearrangement isn't taken for binding. “The surface alone” below is that form, whose levels and dipole can differ from the prepared one's.", "value": {"quantity": "adsorption energy, which is negative where it binds. With its sign turned it's the barrier to desorption, if none lies in the way of adsorption", "eV": {"r²SCAN+rVV10": -0.03, "HSE06-D3(BJ)": -0.04, "optB88-vdW": -0.03, "rev-vdW-DF2": -0.02, "ωB97M-V": -0.03}, "agreement": "The slab's 5 methods with dispersion agree on the sign, and span 0.02 eV."}, "held_by": "no bond or hydrogen bond, going by distances", "shortest_distances_Å": {"its H to the face's Mo": 3.66}, "states": {"the surface alone": {"bonded_neighbours_Å": {"Mo117": "O111 1.65, F120 1.82, F119 1.84, F122 1.85, F121 1.97, F118 2.19"}, "bader_charges_e": {"Mo117": 3.04}, "gap_eV": {"r²SCAN+rVV10": 1.94, "HSE06-D3(BJ)": 2.99}, "band_edges_from_the_vacuum_eV": {"r²SCAN+rVV10": {"highest_filled": -7.84, "lowest_empty": -5.89}, "HSE06-D3(BJ)": {"highest_filled": -8.56, "lowest_empty": -5.57}}, "dipole_e_Å": 0.27}, "the free molecule": {"bonded_neighbours_Å": {"H123": "H124 0.74", "H124": "H123 0.74"}, "bader_charges_e": {"H123": 0.0, "H124": 0.0}, "homo_lumo_gap_eV": {"r²SCAN+rVV10": 10.91, "HSE06-D3(BJ)": 11.49}}, "the bound molecule": {"bonded_neighbours_Å": {"Mo117": "O111 1.65, F120 1.82, F119 1.84, F122 1.85, F121 1.97, F118 2.20", "H123": "H124 0.74", "H124": "H123 0.74"}, "bader_charges_e": {"Mo117": 3.04, "H123": 0.0, "H124": 0.0, "sum over the atoms from the gas": 0.01}, "gap_eV": {"r²SCAN+rVV10": 1.96, "HSE06-D3(BJ)": 3.01}, "dipole_e_Å": 0.27}}, "vibrations": {"method": "r²SCAN+rVV10, harmonic, with imaginary wavenumbers written as negative", "moving_atoms": "H2", "zero_point_energy_less_the_reactants_eV": 0.03, "wavenumbers_per_cm": [4416, 199, 130, 70, 46, -73]}, "positions_Å": "O111 9.28 -1.37 20.33; Mo117 9.46 -0.15 19.22; F118 9.65 1.35 17.63; F119 7.74 0.52 19.20; F120 10.08 1.20 20.28; F121 8.83 -1.17 17.66; F122 11.14 -0.55 18.56; H123 12.39 -0.61 21.36; H124 12.03 -1.21 21.60"}, "reactions": [{"sort": "transfer of its hydrogen to the fragment's F", "equation": "MoOF₅* + H₂ → MoHOF₄* + HF", "reacting_bonds": {"where_the_path's_search_began": "at the grafted Mo, with the molecule's hydrogen going straight to the F", "bonds_to_form": ["H124–F121", "Mo117–H123"], "bonds_to_break": ["H123–H124"], "bonds_free_to_break_or_stay": ["Ti28–F121", "Mo117–F121"]}, "outcome": "Three saddles were found on the path. The product has a lower form, which a learned potential found and DFT relaxed, and the way to it wasn't calculated.", "doubts": ["Some of these results are doubtful; see the notes after them."], "reference": "Its energies count from another form of the surface, 0.12 eV below the prepared one in r²SCAN+rVV10, unlike the binding's. A barrier from the bound molecule, and the rates, take each state from its own form of the surface, and the plain difference of the two states' energies is 0.05 eV smaller.", "values": [{"quantity": "barrier, from the bound molecule to the highest saddle", "eV": {"r²SCAN+rVV10": 1.51, "HSE06-D3(BJ)": 1.53, "optB88-vdW": 1.52, "rev-vdW-DF2": 1.48}, "agreement": "The slab's 4 methods with dispersion span 0.05 eV, or 3% of r²SCAN+rVV10's value."}, {"quantity": "energy of the highest saddle, from the reactants apart", "eV": {"r²SCAN+rVV10": 1.49, "HSE06-D3(BJ)": 1.49, "optB88-vdW": 1.49, "rev-vdW-DF2": 1.45}, "agreement": "The slab's 4 methods with dispersion agree on the sign, and span 0.04 eV, or 3% of r²SCAN+rVV10's value."}, {"quantity": "reaction energy with all the products on the surface, from the reactants apart", "eV": {"r²SCAN+rVV10": 1.08, "HSE06-D3(BJ)": 0.93, "optB88-vdW": 1.09, "rev-vdW-DF2": 1.06}, "agreement": "The slab's 4 methods with dispersion agree on the sign, and span 0.16 eV, or 15% of r²SCAN+rVV10's value."}, {"quantity": "reaction energy with the by-product in the gas, from the reactants apart", "eV": {"r²SCAN+rVV10": 1.6, "HSE06-D3(BJ)": 1.29, "optB88-vdW": 1.54, "rev-vdW-DF2": 1.48}, "agreement": "The slab's 4 methods with dispersion agree on the sign, and span 0.31 eV, or 19% of r²SCAN+rVV10's value."}, {"quantity": "the same, with the product in its settled form", "eV": {"r²SCAN+rVV10": 1.4, "HSE06-D3(BJ)": 1.08, "optB88-vdW": 1.41, "rev-vdW-DF2": 1.33}, "agreement": "The slab's 4 methods with dispersion agree on the sign, and span 0.33 eV, or 24% of r²SCAN+rVV10's value."}, {"quantity": "desorption energy of the by-product, which includes the surface's relaxation afterwards, with no barrier searched for", "eV": {"r²SCAN+rVV10": 0.52, "HSE06-D3(BJ)": 0.36, "optB88-vdW": 0.45, "rev-vdW-DF2": 0.42}, "agreement": "The slab's 4 methods with dispersion agree on the sign, and span 0.16 eV, or 31% of r²SCAN+rVV10's value."}], "notes": ["The search met a form of the surface 0.12 eV below the one that it began from, and energies count from the lower. A state that doesn't share that form may be too high by about as much.", "Where two minima follow each other on the path, the saddle between them wasn't located. They can differ in conformation or in bonding.", "HSE06-D3(BJ)'s values are less sure, since the program warned of the surface before the step (dispersion reference change)."], "states": [{"state": "the path's start", "is": "a minimum", "energy_eV": 0.07, "lengths_Å": {"H124–F121": 4.01, "Mo117–H123": 4.8, "H123–H124": 0.74, "Ti28–F121": 2.11, "Mo117–F121": 1.95}, "other_bonds_since_the_reactants": "Ti67–O92 formed, and Ti49–F121 and O86–Mo117 parted"}, {"state": "saddle 1", "is": "a saddle", "energy_eV": 1.11, "lengths_Å": {"H124–F121": 3.11, "Mo117–H123": 3.56, "H123–H124": 0.74, "Ti28–F121": 1.87, "Mo117–F121": 2.87}, "angles_deg": {"H123–H124–F121": 127, "Ti28–F121–H124": 93, "Mo117–F121–H124": 75, "H124–H123–Mo117": 89, "F121–Mo117–H123": 67}, "imaginary_wavenumber_per_cm": 20, "bonded_neighbours_Å": {"Ti28": "O89 1.73, O38 1.80, O14 2.00, O102 2.15, F121 1.87", "Mo117": "O111 1.64, F120 1.82, F119 1.83, F122 1.83, F118 1.94", "F121": "Ti28 1.87", "H123": "H124 0.74", "H124": "H123 0.74"}, "bader_charges_e": {"Ti28": 2.33, "Mo117": 3.0, "F121": -0.71, "H123": -0.02, "H124": 0.03}, "gap_eV": {"r²SCAN+rVV10": 1.17, "HSE06-D3(BJ)": 2.24}, "dipole_e_Å": 0.43, "other_bonds_since_the_reactants": "Ti67–O92 formed, and Ti49–F121 and O86–Mo117 parted"}, {"state": "intermediate 1", "is": "a minimum", "energy_eV": 0.63, "lengths_Å": {"H124–F121": 2.83, "Mo117–H123": 4.74, "H123–H124": 0.74, "Ti28–F121": 1.82, "Mo117–F121": 4.38}, "other_bonds_since_the_reactants": "Ti67–O92 formed, and Ti49–F121 parted"}, {"state": "intermediate 2", "is": "a minimum", "energy_eV": 0.63, "lengths_Å": {"H124–F121": 2.52, "Mo117–H123": 3.96, "H123–H124": 0.74, "Ti28–F121": 1.82, "Mo117–F121": 4.41}, "other_bonds_since_the_reactants": "Ti67–O92 formed, and Ti49–F121 parted"}, {"state": "saddle 2", "is": "a saddle", "energy_eV": 1.49, "lengths_Å": {"H124–F121": 1.95, "Mo117–H123": 2.35, "H123–H124": 0.76, "Ti28–F121": 1.86, "Mo117–F121": 3.68}, "angles_deg": {"H123–H124–F121": 172, "Ti28–F121–H124": 140, "Mo117–F121–H124": 38, "H124–H123–Mo117": 88, "F121–Mo117–H123": 47}, "imaginary_wavenumber_per_cm": 50, "bonded_neighbours_Å": {"Ti28": "O89 1.73, O38 1.80, O14 2.01, O102 2.16, F121 1.86", "Mo117": "O111 1.65, F120 1.80, F119 1.83, F122 1.83, F118 2.02", "F121": "Ti28 1.86", "H123": "H124 0.76", "H124": "H123 0.76"}, "bader_charges_e": {"Ti28": 2.33, "Mo117": 2.98, "F121": -0.71, "H123": -0.07, "H124": 0.12}, "gap_eV": {"r²SCAN+rVV10": 1.06, "HSE06-D3(BJ)": 2.14}, "dipole_e_Å": 0.71, "other_bonds_since_the_reactants": "Ti67–O92 formed, and Ti49–F121 and O86–Mo117 parted"}, {"state": "intermediate 3", "is": "a minimum", "energy_eV": 1.45, "lengths_Å": {"H124–F121": 1.68, "Mo117–H123": 2.1, "H123–H124": 0.78, "Ti28–F121": 1.9, "Mo117–F121": 3.52}, "other_bonds_since_the_reactants": "Ti67–O92 formed, and Ti49–F121 and O86–Mo117 parted"}, {"state": "intermediate 4", "is": "a minimum", "energy_eV": 1.42, "lengths_Å": {"H124–F121": 1.74, "Mo117–H123": 2.11, "H123–H124": 0.78, "Ti28–F121": 1.88, "Mo117–F121": 3.48}, "other_bonds_since_the_reactants": "Ti67–O92 formed, and Ti49–F121 and O86–Mo117 parted"}, {"state": "saddle 3", "is": "a saddle", "energy_eV": 1.45, "lengths_Å": {"H124–F121": 1.42, "Mo117–H123": 1.97, "H123–H124": 0.84, "Ti28–F121": 1.96, "Mo117–F121": 3.42}, "angles_deg": {"H123–H124–F121": 171, "Ti28–F121–H124": 131, "Mo117–F121–H124": 30, "H124–H123–Mo117": 102, "F121–Mo117–H123": 39}, "imaginary_wavenumber_per_cm": 143, "bonded_neighbours_Å": {"Ti28": "O89 1.72, O38 1.81, O14 1.95, O102 2.10, F121 1.96", "Mo117": "O111 1.66, F120 1.82, F119 1.83, F122 1.83, F118 2.09, H123 1.97", "F121": "Ti28 1.96", "H123": "H124 0.84, Mo117 1.97", "H124": "H123 0.84"}, "bader_charges_e": {"Ti28": 2.32, "Mo117": 2.96, "F121": -0.72, "H123": -0.27, "H124": 0.37}, "gap_eV": {"r²SCAN+rVV10": 1.39, "HSE06-D3(BJ)": 2.46}, "dipole_e_Å": 0.66, "other_bonds_since_the_reactants": "Ti49–F121 and O86–Mo117 parted"}, {"state": "the path's end", "is": "a minimum", "energy_eV": 1.08, "lengths_Å": {"H124–F121": 0.97, "Mo117–H123": 1.75, "H123–H124": 1.34, "Ti28–F121": 2.29, "Mo117–F121": 3.53}, "bonded_neighbours_Å": {"Ti28": "O89 1.73, O38 1.84, O14 1.87, O102 2.03, F121 2.29, F118 2.35", "Mo117": "O111 1.65, H123 1.75, F119 1.84, F122 1.85, F120 1.85, F118 2.32", "F121": "H124 0.97, Ti28 2.29", "H123": "Mo117 1.75", "H124": "F121 0.97"}, "bader_charges_e": {"Ti28": 2.31, "Mo117": 2.83, "F121": -0.74, "H123": -0.35, "H124": 0.69}, "gap_eV": {"r²SCAN+rVV10": 2.02, "HSE06-D3(BJ)": 3.14}, "dipole_e_Å": 0.39, "other_bonds_since_the_reactants": "Ti28–F118 formed, and Ti49–F121 and O86–Mo117 parted"}, {"state": "the surface after the step", "is": "a minimum", "lengths_Å": {"Mo117–H123": 1.69}, "bonded_neighbours_Å": {"Ti28": "O89 1.75, O38 1.81, O14 1.83, O102 2.07, F118 2.10", "Mo117": "O111 1.66, H123 1.69, F119 1.84, F122 1.87, F120 1.92, F118 2.32", "H123": "Mo117 1.69"}, "bader_charges_e": {"Ti28": 2.3, "Mo117": 2.74, "H123": -0.21}, "gap_eV": {"r²SCAN+rVV10": 1.95, "HSE06-D3(BJ)": 3.09}, "band_edges_from_the_vacuum_eV": {"r²SCAN+rVV10": {"highest_filled": -7.79, "lowest_empty": -5.84}, "HSE06-D3(BJ)": {"highest_filled": -8.51, "lowest_empty": -5.42}}, "dipole_e_Å": 0.32, "other_bonds_since_the_reactants": "Ti28–F118 and Ti49–F120 formed, and O86–Mo117 parted"}, {"state": "the leaving gas", "is": "a molecule of HF", "lengths_Å": {"H124–F121": 0.92}, "bonded_neighbours_Å": {"F121": "H124 0.92", "H124": "F121 0.92"}, "bader_charges_e": {"F121": -0.72, "H124": 0.72}, "homo_lumo_gap_eV": {"r²SCAN+rVV10": 9.74, "HSE06-D3(BJ)": 10.74}}, {"state": "the settled product", "bonded_neighbours_Å": {"Ti28": "O89 1.71, O38 1.83, O14 1.89, O102 2.05, F119 2.09", "Mo117": "O111 1.65, H123 1.70, F122 1.82, F120 1.86, F119 2.01, F118 2.19", "H123": "Mo117 1.70"}, "bader_charges_e": {"Ti28": 2.3, "Mo117": 2.75, "H123": -0.22}, "gap_eV": {"r²SCAN+rVV10": 2.29, "HSE06-D3(BJ)": 3.44}, "dipole_e_Å": 0.34}], "vibrations_at_its_top": {"method": "r²SCAN+rVV10, harmonic, with imaginary wavenumbers written as negative", "moving_atoms": "H3F4MoO", "zero_point_energy_less_the_reactants_eV": 0.15, "wavenumbers_per_cm": [4130, 3569, 1064, 851, 757, 738, 691, 685, 569, 511, 486, 471, 396, 344, 331, 300, 250, 226, 222, 187, 175, 156, 141, 73, 27, 23, -49]}, "positions_Å": {"saddle 2": "O14 3.45 10.35 13.90; Ti28 2.79 9.76 15.70; O38 4.17 8.74 16.26; O89 1.54 8.67 15.18; O102 1.79 11.66 15.51; O111 1.38 12.60 20.81; Mo117 1.88 13.21 19.36; F118 2.99 12.84 17.70; F119 0.65 12.34 18.33; F120 1.17 14.86 19.32; F121 2.20 10.08 17.44; F122 3.56 13.69 19.90; H123 3.01 11.20 19.77; H124 2.78 10.95 19.09", "the surface after the step": "O14 3.44 10.46 13.97; Ti28 2.70 10.01 15.58; O38 3.90 8.95 16.43; O89 1.36 8.91 15.32; O102 1.42 11.63 15.73; O111 4.85 12.30 20.47; Mo117 4.22 12.03 18.96; F118 3.43 11.52 16.84; F119 2.68 11.13 19.38; F120 3.30 13.51 18.15; F122 5.73 12.44 17.93; H123 4.79 10.47 18.63"}, "notes_on_the_results": {"doubts": ["As the surface before the step was relaxed, Mo117–F121 parted, so it may differ from its description."]}}, {"sort": "transfer of its hydrogen to the fragment's O", "equation": "MoOF₅* + H₂ → MoHF₅(OH)*", "reacting_bonds": {"where_the_path's_search_began": "at the grafted Mo, with the molecule's hydrogen going straight to the O", "bonds_to_form": ["H124–O111", "Mo117–H123"], "bonds_to_break": ["H123–H124"]}, "outcome": "One saddle was found on the path. The product has a lower form, which a learned potential found and DFT relaxed, and the way to it wasn't calculated. The reaction energy is that form's.", "reference": "Its energies count from another form of the surface, 0.07 eV below the prepared one in r²SCAN+rVV10.", "values": [{"quantity": "barrier, from the bound molecule to the highest saddle", "eV": {"r²SCAN+rVV10": 2.18, "HSE06-D3(BJ)": 2.33, "optB88-vdW": 2.28, "rev-vdW-DF2": 2.21, "ωB97M-V": 2.47}, "agreement": "The slab's 5 methods with dispersion span 0.29 eV, or 13% of r²SCAN+rVV10's value."}, {"quantity": "energy of the highest saddle, from the reactants apart", "eV": {"r²SCAN+rVV10": 2.15, "HSE06-D3(BJ)": 2.29, "optB88-vdW": 2.25, "rev-vdW-DF2": 2.19, "ωB97M-V": 2.44}, "agreement": "The slab's 5 methods with dispersion agree on the sign, and span 0.29 eV, or 13% of r²SCAN+rVV10's value."}, {"quantity": "reaction energy with all the products on the surface, from the reactants apart", "eV": {"r²SCAN+rVV10": 0.94, "HSE06-D3(BJ)": 0.94, "optB88-vdW": 1.06, "rev-vdW-DF2": 1.04, "ωB97M-V": 0.91}, "agreement": "The slab's 5 methods with dispersion agree on the sign, and span 0.15 eV, or 16% of r²SCAN+rVV10's value."}], "notes": ["The search met a form of the surface 0.07 eV below the one that it began from, and energies count from the lower. A state that doesn't share that form may be too high by about as much."], "states": [{"state": "the saddle", "is": "a saddle", "energy_eV": 2.15, "lengths_Å": {"H124–O111": 1.23, "Mo117–H123": 1.83, "H123–H124": 1.04}, "angles_deg": {"H123–H124–O111": 139, "H124–H123–Mo117": 75}, "imaginary_wavenumber_per_cm": 1609, "bonded_neighbours_Å": {"O111": "H124 1.23, Mo117 1.78", "Mo117": "O111 1.78, H123 1.83, H124 1.86, F120 1.84, F122 1.85, F119 1.86, F121 2.01, F118 2.11", "H123": "Mo117 1.83", "H124": "O111 1.23, Mo117 1.86"}, "bader_charges_e": {"O111": -0.81, "Mo117": 2.96, "H123": -0.23, "H124": 0.42, "sum over the atoms from the gas": 0.19}, "gap_eV": {"r²SCAN+rVV10": 2.11, "HSE06-D3(BJ)": 3.11}, "dipole_e_Å": 0.52}, {"state": "the settled product", "bonded_neighbours_Å": {"O111": "H124 0.99, Mo117 1.85", "Mo117": "H123 1.65, F120 1.84, F119 1.85, F122 1.89, F121 2.00, F118 2.20, O111 1.85", "H123": "Mo117 1.65", "H124": "O111 0.99"}, "bader_charges_e": {"O111": -0.99, "Mo117": 2.85, "H123": -0.09, "H124": 0.64}, "gap_eV": {"r²SCAN+rVV10": 2.17, "HSE06-D3(BJ)": 3.21}, "dipole_e_Å": 0.34}]}], "rates": {"about": "Rates are by transition-state theory, from each named method's energies on r²SCAN+rVV10's structures, with a value for each temperature. The spread is the range of the methods' logarithms. rev-vdW-DF2 and optB88-vdW are close kin, so their agreement shows little. Gases are ideal, with their translation, rigid rotation, symmetry number and spin. Calculated vibrations are r²SCAN+rVV10's harmonic ones, of the whole molecule and of the surface's light atoms that it engages. A small imaginary one counts as real, and any under 50 cm⁻¹ is raised to that. Estimated vibrations come from a rule of ours, which turns a gas's rigid motions into soft vibrations and is fitted to calculated ones, so their prefactors are only typical ones. On 919 calculated states, most of them outside that fit, it misses the free energy's thermal part by 12% on average (about 13-fold in a rate at 280 °C), and by far more with bulky ligands, so it's shifted to match a like calculated state where there is one. Where H₂ meets a precursor's fragment, the estimate for a top or an added product is instead the median of the like calculated ones, which misses those by 7% on average. Every site is taken to cover 0.2 nm², to match the calculated one, to ignore its neighbours and to trap each molecule that strikes it while it's empty. Desorption follows from that by detailed balance. “At once” marks a constant over kT/h, about 10¹³ s⁻¹, where this theory fails and no spread is given. A reaction's rate is how fast an unreacted site is converted for good, if that were its only reaction. A product can fall back until its by-product leaves, or until a further step uses it up, which is assumed to take a second. Only the time that a site spends unreacted is counted, so a rate can exceed that step's. The rate includes the wait for a molecule, so it can't exceed the collisions, and methods that all reach that limit may still differ on the barrier. Tunnelling, other conformers and a weakly bound molecule's free gliding are left out, so the spread isn't the whole error. These are single steps on an ideal face, and not rates of growth.", "celsius": [150, 250, 350, 450], "gas_pressure_Pa": 10, "log10_collisions_with_a_site_per_second": [5.3, 5.2, 5.2, 5.1], "the_whole_molecule": {"vibrations": "calculated", "entropy_of_adsorption_J_per_mol_K_at_250_C_and_1_bar": -48, "desorption": {"log10_prefactor_per_second_at_250_C": 11.5, "log10_rate_constant_per_second": {"r²SCAN+rVV10": [12.2, 12.1, 12.0, 11.9], "rev-vdW-DF2": [12.3, 12.2, 12.0, 11.9], "optB88-vdW": [12.2, 12.1, 12.0, 11.9], "HSE06-D3(BJ)": [12.1, 12.0, 11.9, 11.8], "ωB97M-V": [12.2, 12.1, 12.0, 11.9], "spread": [0.2, 0.2, 0.1, 0.1]}}, "log10_share_of_sites_taken_if_it_did_not_react": {"r²SCAN+rVV10": [-7.0, -6.9, -6.8, -6.8], "rev-vdW-DF2": [-7.0, -6.9, -6.9, -6.8], "optB88-vdW": [-7.0, -6.9, -6.8, -6.7], "HSE06-D3(BJ)": [-6.9, -6.8, -6.7, -6.7], "ωB97M-V": [-6.9, -6.9, -6.8, -6.7], "spread": [0.1, 0.1, 0.2, 0.1]}}, "reactions": [{"equation": "MoOF₅* + H₂ → MoHOF₄* + HF", "vibrations": "calculated", "over_its_transition_state_from_the_bound_molecule": {"log10_prefactor_per_second_at_250_C": 9.3, "arrhenius_activation_energy_eV_at_250_C": {"r²SCAN+rVV10": 1.54, "rev-vdW-DF2": 1.5, "optB88-vdW": 1.55, "HSE06-D3(BJ)": 1.56}, "log10_rate_constant_per_second": {"r²SCAN+rVV10": [-9.1, -5.6, -3.2, -1.5], "rev-vdW-DF2": [-8.7, -5.2, -2.9, -1.2], "optB88-vdW": [-9.2, -5.6, -3.2, -1.5], "HSE06-D3(BJ)": [-9.3, -5.8, -3.3, -1.6], "spread": [0.6, 0.6, 0.4, 0.4]}}, "log10_reverse_rate_constant_per_second": {"r²SCAN+rVV10": [8.4, 9.3, 9.9, 10.3], "rev-vdW-DF2": [8.6, 9.4, 10.0, 10.5], "optB88-vdW": [8.6, 9.4, 10.0, 10.4], "HSE06-D3(BJ)": [6.6, 7.8, 8.7, 9.3], "spread": [2.0, 1.6, 1.3, 1.2]}, "desorption_of_its_by_product": {"log10_prefactor_per_second_at_250_C": 16.0, "arrhenius_activation_energy_eV_at_250_C": {"r²SCAN+rVV10": 0.46, "rev-vdW-DF2": 0.36, "optB88-vdW": 0.39}, "log10_rate_constant_per_second": {"r²SCAN+rVV10": [10.5, 11.5, 12.2, 12.7], "rev-vdW-DF2": [11.7, 12.5, 13.1, "at once"], "optB88-vdW": [11.3, 12.2, 12.8, "at once"], "HSE06-D3(BJ)": [12.4, "at once", "at once", "at once"], "spread": [1.9, null, null, null]}}, "log10_chance_that_a_colliding_molecule_reacts_before_it_leaves": {"r²SCAN+rVV10": [-21.3, -17.7, -15.2, -13.4], "rev-vdW-DF2": [-20.9, -17.4, -14.9, -13.2], "optB88-vdW": [-21.4, -17.7, -15.2, -13.4], "HSE06-D3(BJ)": [-21.4, -17.8, -15.3, -13.4], "spread": [0.5, 0.4, 0.4, 0.2]}, "log10_rate_per_site_per_second_if_it_were_the_only_reaction": {"r²SCAN+rVV10": [-16.1, -12.5, -10.0, -8.3], "rev-vdW-DF2": [-15.7, -12.2, -9.8, -8.0], "optB88-vdW": [-16.1, -12.5, -10.1, -8.3], "HSE06-D3(BJ)": [-16.2, -12.6, -10.1, -8.3], "spread": [0.5, 0.4, 0.3, 0.3]}}, {"equation": "MoOF₅* + H₂ → MoHF₅(OH)*", "note": "By r²SCAN+rVV10 at 250 °C its product mostly falls back, so its rate rests on the assumed further step, and would be higher if that is quicker.", "vibrations": "calculated and estimated", "over_its_transition_state_from_the_bound_molecule": {"log10_prefactor_per_second_at_250_C": 9.0, "log10_rate_constant_per_second": {"r²SCAN+rVV10": [-16.6, -11.7, -8.4, -6.0], "rev-vdW-DF2": [-17.0, -12.0, -8.6, -6.2], "optB88-vdW": [-17.8, -12.7, -9.2, -6.7], "HSE06-D3(BJ)": [-18.4, -13.1, -9.6, -7.0], "ωB97M-V": [-20.0, -14.5, -10.7, -8.0], "spread": [3.4, 2.8, 2.3, 2.0]}}, "log10_rate_per_site_per_second_if_it_were_the_only_reaction": {"r²SCAN+rVV10": [-23.9, -21.0, -19.4, -18.1], "rev-vdW-DF2": [-24.7, -22.0, -20.1, -18.8], "optB88-vdW": [-25.1, -22.1, -20.3, -19.0], "HSE06-D3(BJ)": [-25.3, -21.1, -19.4, -18.2], "ωB97M-V": [-27.0, -21.4, -19.1, -17.9], "spread": [3.1, 1.1, 1.2, 1.1]}}]}, "notes_on_the_results": {"doubts": ["This is one patch of 1.5 nm² of one glass, whose sites differ from each other and from other patches'. It has a hollow about 5 Å deep. In r²SCAN+rVV10 its three water molecules gain 1.35, 1.05 and 0.44 eV in turn, so the last is too weakly bound to stay even in moist air, and the second would probably desorb in a hot, dry reactor."]}, "run_times": ["r²SCAN+rVV10 relaxation, with the learned potential PET-MAD choosing the steps, 11 runs (122 to 124 atoms): 71 to 419 s each on 16 vCPUs (AMD EPYC, Intel Xeon).", "r²SCAN+rVV10 single point, with a search for lower electronic states, 23 runs (122 to 124 atoms): 100 to 619 s each on 16 vCPUs (AMD EPYC, Intel Xeon).", "r²SCAN+rVV10 relaxation of a molecule in the DFT code, with the learned potential PET-MAD choosing the steps, 2 runs (2 atoms): 11 to 15 s each on 8 vCPUs (AMD EPYC).", "r²SCAN+rVV10 single point of a molecule in the DFT code, with a search for lower electronic states, 2 runs (2 atoms): 14 to 57 s each on 8 vCPUs (AMD EPYC, Intel Xeon).", "search for the step's paths with the learned potential PET-MAD and D3(BJ), 2 runs (124 atoms): 1,199 to 4,246 s each on 16 vCPUs (Intel Xeon).", "first guesses at the step's saddles with the learned potential PET-MAD and D3(BJ), 2 runs (124 atoms): 335 to 341 s each on 16 vCPUs (Intel Xeon).", "searches for saddles and their ends with a learned potential, and not DFT, 6 runs (124 atoms): 19 to 178 s each on one shared H100.", "turning groups about their bonds, with no energies, 2 runs: 1 s each on 4 vCPUs (AMD EPYC).", "checks of the proposed structures with the learned potential PET-MAD and D3(BJ), 2 runs (124 atoms): 180 to 547 s each on 8 vCPUs (AMD EPYC).", "r²SCAN+rVV10 search for saddles and their ends in the DFT code, with the learned potential PET-MAD choosing the steps, 2 runs (124 atoms): 2,769 to 4,501 s each on 32 vCPUs (Intel Xeon).", "r²SCAN+rVV10 search for saddles and their ends in the DFT code, with the learned potential PET-MAD choosing the steps, 2 runs (124 atoms): 183 to 199 s each on one H100.", "anneals by molecular dynamics, and relaxations with a learned potential, and not DFT, 2 runs (122 to 124 atoms): 19 to 72 s each on one shared H100.", "rev-vdW-DF2 single point, with a search for lower electronic states, 4 runs (122 to 124 atoms): 82 to 168 s each on 16 vCPUs (AMD EPYC, Intel Xeon).", "optB88-vdW single point, with a search for lower electronic states, 4 runs (122 to 124 atoms): 78 to 150 s each on 16 vCPUs (AMD EPYC, Intel Xeon).", "HSE06-D3(BJ) single point, with a search for lower electronic states, 2 runs (122 atoms): 583 to 618 s each on 16 vCPUs (AMD EPYC).", "ωB97M-V single point, with a search for lower electronic states (122 atoms): 2,248 s on 16 vCPUs (AMD EPYC).", "rev-vdW-DF2 single point of a molecule in the DFT code, with a search for lower electronic states, 2 runs (2 atoms): 9 to 11 s each on 8 vCPUs (AMD EPYC).", "optB88-vdW single point of a molecule in the DFT code, with a search for lower electronic states, 2 runs (2 atoms): 9 to 11 s each on 8 vCPUs (AMD EPYC).", "HSE06-D3(BJ) single point of a molecule in the DFT code, with a search for lower electronic states, 2 runs (2 atoms): 10 to 13 s each on 8 vCPUs (AMD EPYC).", "rev-vdW-DF2 single points on 6 structures in the DFT code, with a search for lower electronic states (124 atoms): 461 s on 16 vCPUs (AMD EPYC).", "optB88-vdW single points on 6 structures in the DFT code, with a search for lower electronic states (124 atoms): 877 s on 16 vCPUs (AMD EPYC).", "HSE06-D3(BJ) single points on 6 structures in the DFT code, with a search for lower electronic states (124 atoms): 3,149 s on 16 vCPUs (AMD EPYC).", "HSE06-D3(BJ) single point, with a search for lower electronic states, 2 runs (122 to 124 atoms): 26 to 31 s each on one H100.", "ωB97M-V single point, with a search for lower electronic states, 2 runs (122 to 124 atoms): 61 to 64 s each on one H100.", "ωB97M-V single point of a molecule in the DFT code, with a search for lower electronic states (2 atoms): 33 s on 8 vCPUs (AMD EPYC).", "rev-vdW-DF2 single points on 3 structures in the DFT code, with a search for lower electronic states (124 atoms): 267 s on 16 vCPUs (Intel Xeon).", "optB88-vdW single points on 3 structures in the DFT code, with a search for lower electronic states (124 atoms): 229 s on 16 vCPUs (AMD EPYC).", "HSE06-D3(BJ) single points on 3 structures in the DFT code, with a search for lower electronic states (124 atoms): 80 s on one H100.", "ωB97M-V single points on 3 structures in the DFT code, with a search for lower electronic states (124 atoms): 176 s on one H100.", "r²SCAN+rVV10 force constants by finite differences in the DFT code, 8 runs (122 to 124 atoms): 218 to 1,229 s each on 16 vCPUs (AMD EPYC, Intel Xeon).", "r²SCAN+rVV10 force constants by finite differences in the DFT code, 2 runs (2 atoms): 23 to 331 s each on 8 vCPUs (AMD EPYC, Intel Xeon)."]}